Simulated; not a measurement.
{"formula": "Tl2ZnGeSe4", "space_group": "I-42m", "property": "band gap", "method": {"name": "HSE06, without phonons or spin–orbit coupling, but for the values that name the coupling", "program": "dft", "known_error": "In our tests on 56 compounds of Tl, Pb or Bi, HSE06 without spin–orbit coupling missed the measured gap by 0.5 eV on average, and was usually too wide."}, "notes": ["The change that spin–orbit coupling makes to the gap is from HSE06 made self-consistent with it.", "In our tests on 16 gaps under 4 eV, HSE06 with the coupling was 0.2 eV narrower than measured on average, and it can be 1 eV narrower in an ionic crystal.", "Coordinates of k are in the reciprocal axes of the conventional cell."], "structure": {"cell": {"a": 8.005, "c": 6.439}, "sites": [["Tl", "4c", 0, 0.5, 0], ["Zn", "2a", 0, 0, 0], ["Ge", "2b", 0, 0, 0.5], ["Se", "8i", 0.1615, 0.1615, 0.2633]], "relaxed_in": "r²SCAN+rVV10", "starting_structure": "a calculated one, made by putting other elements into a structure from the Materials Project or the Crystallography Open Database and relaxing it with the learned potential PET-OMat"}, "values": {"band_gap_eV": 0.91, "gap_type": "direct", "valence_top_at": "zone-boundary point k = (1, 0, 0)", "conduction_bottom_at": "zone-boundary point k = (1, 0, 0)", "least_direct_gap_eV": 0.91, "band_gap_with_spin_orbit_eV": 0.71, "least_direct_gap_with_spin_orbit_eV": 0.71}, "ground_state": {"method": "r²SCAN+rVV10", "program": "dft", "energy_above_hull_meV_per_atom": 0, "band_gap_eV": 0.72, "band_gap_with_spin_orbit_eV": 0.51, "magnetic_order": "none"}, "run_times": {"this_property": ["HSE06 single point with band energies, 2 runs (8 atoms): 13 s (3×3×3 k-mesh, bands at 1 k-point) and 28 s (5×5×5 k-mesh, bands at 2 k-points) on 16 vCPUs (Intel Xeon).", "HSE06+SOC single point with band energies (8 atoms, 3×3×3 k-mesh, bands at 1 k-point): 83 s on 16 vCPUs (Intel Xeon).", "Together these used 33 vCPU-minutes."]}}